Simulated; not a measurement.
{"material": "amorphous Ge₂₈S₄₃Te₂₂Se₇", "nominal_atomic_percent": {"Ge": 28.0, "S": 43.0, "Se": 7.0, "Te": 22.0}, "how_its_cells_were_made": "A learned potential (a NEP) cooled 6 melts of about 100 atoms (starting temperature 1200 K) at 0.7 K/ps, under 0.3 GPa, and another, PET-MAD, annealed them. VASP, in r²SCAN+rVV10 without spin, then relaxed each glass's atoms and volume at 0 K. The melts were cooled under a load, which was chosen to bring six trial glasses near their measured densities. So fast a quench leaves more disorder than a real glass has, and the composition may really crystallise or unmix.", "cell": "Number 2 of 6. One cell's values scatter about the glass's.", "atoms_in_the_cell": {"Ge": 28, "S": 43, "Se": 7, "Te": 22}, "structure": {"method": "A learned potential's quench, last relaxed in r²SCAN+rVV10 by our DFT code.", "cubic_cell_side_angstrom": 14.401, "positions_angstrom": {"Ge": [[12.63, 7.6, 11.9], [9.62, 6.3, 13.61], [7.51, 6.49, 7.94], [2.31, 14.15, 10.19], [0.86, 11.04, 9.72], [11.41, 9.01, 0.79], [4.91, 3.47, 1.5], [11.26, 12.58, 1.29], [13.34, 3.15, 6.36], [13.53, 4.0, 2.9], [9.54, 7.83, 5.39], [2.49, 10.36, 12.83], [7.33, 6.22, 10.97], [2.85, 8.11, 4.57], [3.83, 11.41, 5.24], [10.87, 5.14, 4.91], [6.3, 12.81, 7.26], [2.78, 13.89, 3.14], [0.03, 0.72, 3.95], [3.73, 12.09, 0.42], [13.29, 13.73, 10.69], [6.77, 4.3, 13.8], [0.23, 9.99, 6.4], [5.66, 0.44, 9.34], [0.64, 2.95, 9.92], [2.04, 5.51, 1.36], [0.68, 5.05, 12.52], [11.49, 10.4, 4.03]], "S": [[7.98, 12.77, 5.84], [4.66, 13.12, 4.07], [0.79, 14.12, 11.83], [12.0, 12.78, 12.26], [11.36, 5.8, 12.34], [6.86, 12.9, 9.4], [2.21, 4.08, 10.95], [2.11, 10.52, 0.66], [0.69, 9.2, 8.44], [0.49, 10.41, 11.8], [0.11, 4.33, 4.88], [2.19, 1.23, 4.35], [2.83, 12.07, 9.45], [5.9, 2.3, 14.27], [12.73, 9.23, 2.6], [7.95, 7.49, 12.71], [2.27, 6.39, 13.76], [14.15, 4.17, 8.19], [3.65, 9.96, 3.58], [13.11, 8.7, 13.81], [5.46, 2.62, 3.51], [2.68, 3.35, 1.37], [10.16, 10.81, 0.46], [13.58, 12.29, 9.0], [4.17, 0.7, 10.98], [8.37, 8.42, 7.16], [9.39, 9.66, 4.11], [11.26, 12.57, 3.54], [11.63, 7.09, 5.7], [5.83, 5.46, 1.06], [4.79, 0.07, 7.3], [9.97, 7.33, 1.15], [11.13, 3.56, 6.46], [8.98, 4.19, 13.96], [6.12, 7.35, 9.48], [3.6, 12.29, 12.62], [13.34, 0.92, 5.9], [5.92, 4.71, 11.79], [11.34, 4.41, 2.89], [14.23, 5.68, 1.63], [5.35, 10.84, 6.75], [0.08, 6.78, 11.06], [3.17, 14.21, 1.0]], "Se": [[3.34, 6.17, 3.29], [9.05, 5.47, 9.51], [8.63, 5.83, 4.46], [11.8, 8.81, 10.04], [1.4, 1.15, 8.54], [12.29, 10.54, 6.28], [0.5, 8.25, 4.84]], "Te": [[9.61, 0.02, 0.37], [13.73, 12.83, 0.56], [6.1, 11.13, 0.99], [10.1, 12.55, 10.74], [6.13, 4.87, 6.36], [9.61, 14.37, 6.63], [4.34, 8.51, 12.53], [7.76, 14.16, 2.34], [7.85, 2.38, 3.32], [7.33, 2.38, 9.49], [13.03, 2.84, 11.58], [13.63, 1.69, 1.7], [11.82, 1.21, 9.68], [4.38, 4.18, 8.32], [9.71, 9.86, 11.06], [1.55, 12.28, 6.2], [5.97, 10.16, 11.17], [7.16, 11.95, 13.05], [7.93, 2.17, 6.77], [0.4, 12.52, 3.24], [3.95, 7.98, 6.87], [2.3, 5.94, 7.6]]}}, "density": {"method": "The volume that VASP's r²SCAN+rVV10 gave after the learned potential's quench.", "known_error": "It was about 4% under the measured density in 32 chalcogenide glasses and films.", "g_per_cm3": 3.77}, "thermal_conductivity": {"method": "Calculated by the harmonic theory of Allen and Feldman, in r²SCAN+rVV10 without spin, by our plane-wave PAW DFT code. That relaxed the cell's atoms again at its volume, to 0.003 eV/Å, and found its force constants by perturbation theory, at 300 eV and Γ. They were interpolated to 4×4×4 wavevectors, with the long-ranged forces of the Born charges. A mode's diffusivity sums its couplings to the others by the heat flux, and we gave that sum's delta function a Gaussian's standard deviation of 0.5 meV, which is four spacings of the lower half of the modes. The modes have Bose–Einstein statistics, and the structure is frozen at every temperature. Anharmonicity, the long free paths of sound waves, any electrons' heat and a film's interfaces are left out.", "known_error": "It usually reads low, and it failed its check on changes. For about 35 chalcogenide glasses and films at room temperature, it gave a median of about 0.75 of the measured value, and 0.6 to 1.15 for eight in ten. Most bulk selenides read about 0.7, as did Ge₂Sb₂Te₅, the best-measured film, while one laboratory's films and two Te-rich glasses mostly read high. It followed the changes among bulk Ge–Ga–Se glasses, but among like tellurides it did worse than assuming none. Other temperatures are unchecked, and many such glasses soften or crystallise below 600 K.", "at_300_k_w_per_m_k": 0.155, "along_x_y_and_z_at_300_k_w_per_m_k": [0.144, 0.154, 0.169], "by_temperature_w_per_m_k": {"100 K": 0.132, "150 K": 0.144, "200 K": 0.15, "250 K": 0.153, "300 K": 0.155, "400 K": 0.158, "500 K": 0.159, "600 K": 0.16}}, "dielectric_response": {"method": "Perturbation theory in r²SCAN+rVV10 by our DFT code, on one shifted k-point, with the ions' part from the harmonic modes at Γ. One soft mode can dominate that part in a cell.", "known_error": "These weren't checked against measurements, and defect levels in a quenched cell's gap can inflate them. In 99 chalcogenide cells the electronic constant was a median 6% above that of a method in VASP, and the static one 9%.", "electronic_dielectric_constant": 6.89, "static_dielectric_constant": 9.67, "mean_born_charges_e": {"Ge": 2.57, "S": -1.51, "Se": -1.21, "Te": 0.07}}, "run_times": ["r²SCAN+rVV10 relaxation, perturbation theory with a field and Allen–Feldman sums in our DFT code (100 atoms): 812 s on 16 vCPUs (AMD EPYC)."]}